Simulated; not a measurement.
{"property": "adsorption energy", "adsorbate": "Htfac", "adsorbate_name": "trifluoroacetylacetone (enol)", "adsorbate_formula": "C5H5F3O2", "surface": "bare anatase TiO₂(101)", "series": ["Adsorption of the β-diketones on bare anatase TiO₂(101), changing the end groups", "Adsorption of Htfac on bare oxides, changing the oxide"], "definition": "The energy of the slab with one adsorbate, less those of the relaxed clean slab and the free adsorbate, so that a negative one means binding. It has no zero-point, thermal or spin–orbit term.", "method": "Plane-wave PAW DFT, with a dipole correction and Gaussian smearing of 0.01 eV, extrapolated to none. r²SCAN+rVV10 relaxed the slabs at a cutoff of 570 eV with the Γ point. rev-vdW-DF2, RPBE-D3, HSE06-D3 and ωB97M-V are self-consistent single points on those structures, at 510 eV (570 for ωB97M-V). D3 is the dftd3 library's, with zero damping for RPBE and Becke–Johnson damping for HSE06. The free adsorbate is in a box, at Γ, relaxed from a conformer that the learned potential OrbMol chose. The DFT code's cutoffs are the middle of a smooth edge, and its single points have its search for lower electronic states. The slab's runs have no spin, and that with the adsorbate was tested for a magnetic state.", "slab": "The slab was cut from the bulk crystal, with 4 corrugated layers, of which the lowest is held. Its back is bare and relaxed. Its cell has 96 O and 48 Ti, and one adsorbate on one side, which is 0.86 per nm².", "search": "The learned potential PET-MAD with D3 and another learned potential proposed poses from 240 starts and 48 further moves. DFT took a few steps in 10 trials, and went on to relax 4. The search was for the whole molecule, and didn't look for its reactions, whose products may lie much lower. Starts were put in contact, so a barrier may lie between the gas and a structure here.", "known_errors": "Against 25 measured energies of small molecules on bare MgO, TiO₂ and ZnO, r²SCAN+rVV10 passed our check. It missed them by 0.12 eV on average (20% of their mean), always binding too strongly, and changes between like cases by 0.08 eV (23%). The other methods' errors in the energies were 9% in rev-vdW-DF2, 17% in RPBE-D3, 24% in HSE06-D3 and 19% in ωB97M-V. None of those adsorbates had F, so this case counts as unchecked. In 76 adsorptions of molecules on silicon and, less often, its oxide and nitride, mostly weak ones, the mean differences from our values corrected to CCSD(T) were 8% (0.05 eV) for r²SCAN+rVV10, 10% for rev-vdW-DF2, 12% for ωB97M-V, 15% for RPBE-D3 and 17% for HSE06-D3. In 70 random cases, two searches that were at least as thorough as this one differed by over 0.05 eV in five (by up to 1.2 eV, or about 50%), and in a sixth only one of them found a minimum with the molecule whole. So a lower structure is missed in a few per cent or more. In 25 cases, 1.3 to 2 times the area moved the energy by 0.02 eV on average (1%), and 0.19 at most. In 27 cases on nine crystalline faces, a slab half as thick again moved it by 0.01 eV on average (1%) and 0.08 at most, but on rutile TiO₂(110) the thickness moved it by up to 0.3 eV (12%).", "adsorption_energy_eV": {"r²SCAN+rVV10": -1.26, "rev-vdW-DF2": -1.01, "RPBE-D3": -0.96, "HSE06-D3": -1.24, "ωB97M-V": -1.31}, "agreement": "The 5 functionals agree on the sign. They span 0.35 eV, or 28% of r²SCAN+rVV10's value.", "log10_of_the_desorption_rate_per_s": {"about": "Only an estimate, which takes the binding energy for the barrier. Its prefactor of 1e16 per second is assumed, and could be off by two or three powers of ten. Each 0.1 eV of error in the energy is about another, and r²SCAN+rVV10 mostly binds too strongly, so the true rate is probably higher, and may lie outside the range. A reaction may come first.", "150 °C": {"r²SCAN+rVV10": 1, "range_over_the_functionals": [0, 5]}, "300 °C": {"r²SCAN+rVV10": 5, "range_over_the_functionals": [4, 8]}}, "in_r²SCAN+rVV10": {"geometry": {"about": "A bond here is a distance within 0.4 Å of the sum of two covalent radii, or 0.3 Å with H.", "binding": "1 of its O is bonded to 1 Ti of the surface.", "bonds_to_the_surface": {"adsorbate O (which had bonds to 1 C) to surface Ti (which had bonds to 5 O)": {"ang": [2.19], "bond_index_ICOBI": [0.28]}}, "height_of_its_lowest_O_over_the_outermost_O_ang": 1.24, "its_most_changed_bonds_free_and_adsorbed_ang": {"O–H": [[1.032, 0.984]], "C–O": [[1.247, 1.259], [1.307, 1.302]], "C–C": [[1.441, 1.43], [1.497, 1.49], [1.515, 1.52], [1.361, 1.36]]}, "largest_move_in_the_slab_but_for_H_ang": {"Ti": 0.17}, "shortest_distance_to_its_periodic_images_ang": 3.91}, "parts_of_the_energy_eV": {"straining_the_slab": 0.22, "straining_the_adsorbate": 0.22, "between_its_periodic_images_without_the_slab": -0.02, "joining_the_two_in_those_shapes": -1.68}, "rVV10's_term_within_the_whole_eV": -0.42, "bader_charges_e": {"net_on_the_adsorbate's_atoms": 0.05, "at_its_closest_bonds_before_and_after": {"adsorbate O (which had bonds to 1 C)": [-1.18, -1.23], "surface Ti (which had bonds to 5 O)": [2.29, 2.34]}}, "dipole_of_the_free_adsorbate_debye": 3.36, "shift_of_the_vacuum_level_on_adsorption_eV": -0.71, "other_relaxed_structures": [{"binding": "1 of its O is bonded to 1 Ti of the surface; 1 of its C is bonded to 1 O of the surface; 1 of its F is bonded to 1 Ti of the surface.", "closest_bonds": ["adsorbate O (which had bonds to 1 C) to surface Ti (which had bonds to 5 O), 1.90 Å", "adsorbate C (which had bonds to 2 C and 1 O) to surface O (which had bonds to 2 Ti), 1.45 Å"], "energy_from_the_same_zero_eV": -1.12}], "structure": {"about": "In Å, from the slab's nearest atom, with z along the outward normal.", "cell_ang": [[11.325, 0.0, 0.0], [0.0, 10.247, 0.0], [0.0, 0.0, 34.0]], "adsorbate": ["C -3.31 3.99 2.49", "C -2.74 2.64 2.21", "O -1.93 2.47 1.27", "C -3.15 1.54 3.02", "C -2.67 0.28 2.86", "O -1.73 -0.13 2.06", "C -3.21 -0.89 3.67", "F -3.71 -1.82 2.84", "F -2.23 -1.47 4.38", "F -4.17 -0.52 4.51", "H -2.50 4.72 2.54", "H -3.95 4.31 1.66", "H -3.89 4.00 3.42", "H -3.91 1.69 3.77", "H -1.43 0.57 1.45"], "nearest_atoms_of_the_slab": ["O 0.00 0.00 0.00", "Ti -1.85 3.47 -0.68", "O -5.63 5.08 0.03", "O -1.86 5.13 0.09", "O -3.79 2.99 -0.66", "O 0.04 2.99 -0.65", "O -3.75 -0.01 0.00", "O -1.87 1.55 -1.43", "Ti -5.66 3.48 -0.87", "Ti 0.01 1.17 -1.44", "O -1.87 -2.12 -0.62", "Ti 0.01 -1.62 -0.86", "Ti -3.75 1.16 -1.43", "Ti -3.75 -1.62 -0.85", "O -3.75 6.65 -1.36"]}}, "orbital_levels_from_the_vacuum_eV": {"about": "A thin slab's edges differ from a thick crystal's, and may be those of either face. An empty level within 1.2 eV of the vacuum is left out.", "r²SCAN+rVV10": {"clean_slab_over_the_whole_zone": {"highest_filled": -7.73, "lowest_empty": -4.96}, "free_adsorbate": {"highest_filled": -6.91, "lowest_empty": -2.94}, "clean_slab_on_the_mesh": {"highest_filled": -7.85, "lowest_empty": -4.96}, "with_the_adsorbate_on_the_mesh": {"highest_filled": -7.14, "lowest_empty": -4.26, "shares_of_those_on_the_adsorbate": [0.05, 0.0]}}, "HSE06": {"clean_slab_over_the_whole_zone": {"highest_filled": -8.46, "lowest_empty": -4.55}, "free_adsorbate": {"highest_filled": -7.47, "lowest_empty": -2.59}, "clean_slab_on_the_mesh": {"highest_filled": -8.58, "lowest_empty": -4.55}, "with_the_adsorbate_on_the_mesh": {"highest_filled": -7.72, "lowest_empty": -3.86, "shares_of_those_on_the_adsorbate": [0.94, 0.0]}}}, "runs_below": "They are those on the slab with its adsorbate, and any that ran out of memory. The references' had like inputs, and are left out with their warnings. The first steps were stopped after six on purpose, which the DFT code can call a failure.", "run_times": ["relaxations with a learned potential, and not DFT (159 atoms): 24 s on one shared H100.", "search for poses with the learned potential PET-MAD-S 1.6.0 and D3 (159 atoms): 2,919 s on 16 vCPUs (AMD EPYC).", "r²SCAN+rVV10 first steps from several poses in the DFT code, 3 runs (159 atoms): 517 to 1,138 s each on 8 vCPUs (AMD EPYC, Intel Xeon).", "r²SCAN+rVV10 relaxation, 4 runs (159 atoms): 126 to 602 s each on 8 vCPUs (AMD EPYC, Intel Xeon).", "r²SCAN+rVV10 single point, 3 runs (159 atoms): 544 to 619 s each on 8 vCPUs (AMD EPYC).", "rev-vdW-DF2 and RPBE single points (159 atoms): 115 s on 8 vCPUs (Intel Xeon).", "HSE06 single point (159 atoms): 1,507 s on 8 vCPUs (Intel Xeon).", "run in the DFT code that needed more memory: 1,908 s on 8 vCPUs (Intel Xeon).", "ωB97M-V single point (159 atoms): 2,900 s on 16 vCPUs (Intel Xeon)."]}